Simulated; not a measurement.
{"kind": "a ferroelectric domain wall's energy and its barrier to moving", "material": "Hf₀.₅Zr₀.₅O₂ (ordered, in planes that alternate along c)", "phase": "the polar orthorhombic phase (Pca2₁), with its long axis a, its polar and spacer layers of oxygen stacked along b, and its polar axis c. Its non-polar parent is taken as the cubic fluorite", "condition": "a bulk crystal strained across its polar axis, by −2% in both directions, with c relaxed, as in a film", "wall": "180° wall on (010), with the tetragonal pattern reversed and the polar layers shifted by half a cell", "domains": "B is A under the operation (−a,−b,−c) about a cation's site of the cubic fluorite. The tetragonal pattern is the oxygen columns' alternating shift along a.", "route": "As the wall moves, each oxygen stays within its own tetrahedron of cations.", "method": "Plane-wave PAW DFT at 0 K, with no applied field and no zero-point energy, in our DFT code, whose builds are named with the runs below. The main method is r²SCAN+rVV10, on whose forces the structures were relaxed. The periodic cell has 132 sites and two walls, and is 54 Å long. Its first two vectors are the single domain's, and its third was free, under that domain's own stress, so that the energies are enthalpies. The two domains were joined at a plane and relaxed. After a first, narrower search, the learned potential PET-MAD relaxed 180 shaken or shifted copies of one wall, in 2 rounds that each began from the lowest form so far. DFT relaxed 3 forms, that of the first search included, each with the second wall made an image of the first, and the wall's energy is half of the cell's excess. A form was barred if it changed the middle of a domain, moved the wall, left over 11.5 Å with no polar row, had a monoclinic layer or reversed the polarisation more than once. The step is a climbing elastic band of 16 images, on which one wall moves by 4.94 Å to its next like place, everywhere at once. PET-MAD relaxed 12 starting paths, and DFT 1 of them, with steps that the potential proposed. DFT also began from a band that other functionals had found for this wall, here or in a like crystal. For those starts and steps, a rough term for long-range electric fields was added to the potential. r²SCAN and PBEsol each relaxed the main method's form again, on its own relaxed crystal's lattice, and its band too if that form lasted. The values in LDA and HSE06 are single points on the main method's structures, stretched to each one's own lattice, which tend to agree better than separate relaxations would. Our DFT code's energies are on a 4×4×1 k-mesh through Γ, where the relaxations had it shifted, at a cutoff of 540 eV (510 in HSE06). Its search for lower electronic states was on for each of those points, which were closed shells, without spin. A real wall moves far more easily, by small nuclei and with the help of heat.", "numerical_checks": "In a few early wurtzites and PbTiO₃, VASP's wall energies and barriers on the same structures lay within 3% of these. In 19 walls a search three times as wide changed no energy by over 0.1%, and lowered no barrier by over 3.4 mJ/m² (7%). In short cells of 17 wurtzites and PbTiO₃ the RPA's wall energies lay 3 to 14% over r²SCAN's, and its barriers within 9%. In AgI, CuI and CuBr its energies were 25 to 290% higher, and its barriers up to 41%. In nine fluorites its energies lay within 3%, but for the Pbca wall's, which were about 10 mJ/m² (35 to 71%) lower, and its barriers were up to 54% higher. In longer cells GaN's values moved by under 1%, and the energy and barrier of PbTiO₃'s 90° wall by 1.5 and 11%.", "series": ["The 180° wall on (010), with the tetragonal pattern reversed and the polar layers shifted by half a cell, moving so that each oxygen stays within its own tetrahedron of cations, in bulk Hf₀.₅Zr₀.₅O₂ (ordered, in planes that alternate along c) that is strained across its polar axis, changing the biaxial strain"], "lab_check": "No measured wall energy, barrier or binding energy was found for HfO₂ or ZrO₂, so these values are unchecked. Of the first twelve 180° walls calculated in Hf₀.₅Zr₀.₅O₂, the main method's lowest is the one that is locally Pbca, which is the one that has been imaged (PMC8814215). That is a weak test, since earlier calculations agree. A preprint's line scans find more La at two of HfO₂'s walls than in the domains (arXiv:2603.15041), and our mark, set beforehand, was that La paired with a vacancy binds by over 0.05 eV at more than half of the walls. It does so at four of the six that were calculated, one of them by only 0.07 eV, and the other two give no binding, since the vacancy hops. That too is weak, as it tests only a sign, and our rule for telling a hop was settled after those runs.", "doubts": ["A step of this wall has several routes, often within about a tenth of each other, which the methods rank differently. All follow the main method's here, so another's own barrier can be lower, the LDA's perhaps by a third.", "Some of these results are doubtful; see the notes after them."], "barrier_to_one_step_mJ_per_m2": {"r²SCAN+rVV10": 354.0, "r²SCAN": 339.3, "PBEsol": 329.6, "HSE06": 327.4}, "frame": "The wall lies in the xy plane, with the domain A above it and B below, and a step moves it upwards, so that B grows. From the non-polar parent, A's cations are shifted against its anions towards +x, and B's towards −x, and at a 90° wall both towards +z as well. A row is a line of atoms along x.", "in_r²SCAN+rVV10": {"single_domain": {"lattice_Å": {"a": 5.146, "b": 4.938, "c": 5.132}, "tensile_stress_GPa": {"a": -10.6, "b": -10.0, "c": 0.0}, "change_of_polarisation_as_the_wall_passes_by_Berry_phases_µC_per_cm2": 120.7}, "expansion_across_the_wall_pm": 5, "offset_of_A's_cation_lattice_from_B's_along_x_and_y_pm": [-14, 3], "form": "The wall has split in two. The polarisation reverses across one spacer layer, as in the antipolar phase (Pbca), and the extra layer lies within one domain, between polar layers of the same sign.", "rows_across_the_wall": {"columns": "element, height above the wall (Å), shift along x (Å) from the middle of its four cations in the cubic parent", "rows": ["O -8.7 0.606", "O -8.7 0.607", "O -6.3 0.001", "O -6.3 0.000", "O -3.8 0.625", "O -3.8 0.635", "O -1.3 0.015", "O -1.3 -0.018", "O 1.2 -0.607", "O 1.2 -0.552", "O 3.6 0.007", "O 3.6 -0.079", "O 6.1 -0.210", "O 6.1 -0.009", "O 8.6 -0.462", "O 8.6 -0.533"]}, "bonds_and_charges": {"about": "An ion's neighbours are the counter-ions within 1.27 times the mean of its three shortest bonds.", "in_a_domain": {"Hf": {"ions_by_number_of_neighbours": {"7": 2}, "shortest_mean_longest_bond_Å": [2.013, 2.126, 2.203], "least_and_most_Bader_charge": [2.72, 2.72]}, "Zr": {"ions_by_number_of_neighbours": {"7": 2}, "shortest_mean_longest_bond_Å": [2.013, 2.142, 2.218], "least_and_most_Bader_charge": [2.69, 2.69]}, "O": {"least_and_most_Bader_charge": [-1.36, -1.34]}}, "within_2.9_Å_of_the_wall": {"Hf": {"ions_by_number_of_neighbours": {"7": 3}, "shortest_mean_longest_bond_Å": [2.001, 2.127, 2.229], "least_and_most_Bader_charge": [2.72, 2.73]}, "Zr": {"ions_by_number_of_neighbours": {"7": 3}, "shortest_mean_longest_bond_Å": [1.999, 2.143, 2.239], "least_and_most_Bader_charge": [2.69, 2.69]}, "O": {"least_and_most_Bader_charge": [-1.36, -1.33]}}, "the_same_at_the_top_of_the_step": {"Hf": {"ions_by_number_of_neighbours": {"7": 2, "8": 1}, "shortest_mean_longest_bond_Å": [2.002, 2.161, 2.588], "least_and_most_Bader_charge": [2.72, 2.75]}, "Zr": {"ions_by_number_of_neighbours": {"7": 2, "8": 1}, "shortest_mean_longest_bond_Å": [1.986, 2.173, 2.515], "least_and_most_Bader_charge": [2.68, 2.71]}, "O": {"least_and_most_Bader_charge": [-1.38, -1.32]}}}, "step": {"wall's_area_in_the_cell_Å2": 26.4, "images'_energies_meV": [0, 36, 144, 256, 488, 580, 584, 539, 461, 354, 247, 179, 151, 159, 141, 69, 20, -2], "share_of_the_step's_dipole_by_formal_charges": [0.0, -0.02, -0.01, 0.13, 0.25, 0.41, 0.45, 0.6, 0.76, 0.87, 0.89, 0.89, 0.89, 0.94, 0.96, 0.94, 0.98, 1.0], "furthest_move": "O, by 1.80 Å", "order": "The cell's 2 moving rows go partly out of step."}}, "in_r²SCAN": {"lattice_Å": {"a": 5.16, "b": 4.95, "c": 5.144}, "tensile_stress_GPa": {"a": -10.2, "b": -9.9, "c": 0.0}, "change_of_polarisation_as_the_wall_passes_by_Berry_phases_µC_per_cm2": 117.6}, "in_PBEsol": {"lattice_Å": {"a": 5.137, "b": 4.933, "c": 5.126}, "tensile_stress_GPa": {"a": -10.1, "b": -9.5, "c": 0.0}, "change_of_polarisation_as_the_wall_passes_by_Berry_phases_µC_per_cm2": 121.3}, "band_edges": {"about": "On the k-mesh, with the potentials lined up in the middles of the domains.", "r²SCAN+rVV10": {"gap_of_a_single_domain_eV": 4.52, "gap_of_the_cell_with_walls_eV": 4.265, "shifts_of_its_valence_and_conduction_edges_eV": [0.17, -0.09]}, "HSE06": {"gap_of_a_single_domain_eV": 5.643, "gap_of_the_cell_with_walls_eV": 5.367, "shifts_of_its_valence_and_conduction_edges_eV": [0.18, -0.1]}}, "structure_in_r²SCAN+rVV10": {"about": "The atoms within 5.5 Å of the plane where the domains were joined, in Å.", "cell": [[5.132, 0.0, 0.0], [0.0, 5.146, 0.0], [-0.023, 0.004, 54.42]], "atoms": ["Hf -0.007 -0.183 -5.143", "Zr 2.558 2.730 -5.134", "O 1.890 1.943 -3.400", "O 4.464 0.649 -3.427", "O 1.897 4.511 -4.214", "O 4.477 3.225 -4.191", "Hf -0.019 2.385 -2.477", "Zr 2.546 0.158 -2.483", "O 1.243 1.216 -1.118", "O 3.826 1.330 -1.115", "O 1.210 3.909 -1.581", "O 3.793 3.782 -1.580", "Hf -0.074 -0.181 -0.221", "Zr 2.492 2.724 -0.214", "O 0.557 0.682 1.470", "O 3.139 1.912 1.494", "O 0.617 3.259 0.768", "O 3.189 4.485 0.734", "Hf -0.147 2.433 2.435", "Zr 2.418 0.113 2.425", "O 1.181 1.440 3.721", "O 3.755 1.113 3.738", "O 1.091 3.975 3.464", "O 3.673 3.724 3.465", "Hf -0.057 -0.048 4.807", "Zr 2.496 2.600 4.833"]}, "notes_on_the_results": {"doubts": ["In PBEsol: The cell's two walls aren't alike, so the energy rests on their mean, while the step is one's."]}, "run_times": ["r²SCAN+rVV10 relaxation of the unit cell in our DFT code, with starts or steps proposed by the learned potential PET-MAD, and its Berry phases, 4 runs (12 atoms): 55 to 97 s each on 8 vCPUs (AMD EPYC).", "r²SCAN+rVV10 relaxations and elastic bands of a clean wall in our DFT code, with starts or steps proposed by the learned potential PET-MAD and a rough term for long-range fields, 2 runs (132 atoms): 10,492 to 20,190 s each on 16 vCPUs (AMD EPYC).", "search for a wall's forms by the learned potential PET-MAD, with a rough term for long-range fields, 4 runs (132 atoms): 507 to 1,097 s each on 16 vCPUs (AMD EPYC, Intel Xeon).", "r²SCAN+rVV10 relaxation of a clean wall in our DFT code, with starts or steps proposed by the learned potential PET-MAD, 11 runs (132 atoms): 202 to 1,035 s each on 16 vCPUs (AMD EPYC, Intel Xeon).", "search for a wall's paths by the learned potential PET-MAD, with a rough term for long-range fields, 2 runs (132 atoms): 1,315 to 1,382 s each on 16 vCPUs (Intel Xeon).", "r²SCAN relaxation of the unit cell in our DFT code, with starts or steps proposed by the learned potential PET-MAD, and its Berry phases, 4 runs (12 atoms): 61 to 83 s each on 8 vCPUs (AMD EPYC).", "r²SCAN relaxations and elastic bands of a clean wall in our DFT code, with starts or steps proposed by the learned potential PET-MAD and a rough term for long-range fields, 2 runs (132 atoms): 9,049 to 13,564 s each on 16 vCPUs (AMD EPYC).", "r²SCAN+rVV10 elastic band of a clean wall in our DFT code, with starts or steps proposed by the learned potential PET-MAD and a rough term for long-range fields, 5 runs (132 atoms): 1,407 to 5,983 s each on 16 vCPUs (AMD EPYC).", "r²SCAN relaxation of a clean wall in our DFT code, with starts or steps proposed by the learned potential PET-MAD, 4 runs (132 atoms): 181 to 384 s each on 16 vCPUs (AMD EPYC).", "r²SCAN elastic band of a clean wall in our DFT code, with starts or steps proposed by the learned potential PET-MAD and a rough term for long-range fields, 2 runs (132 atoms): 3,498 to 5,759 s each on 16 vCPUs (AMD EPYC, AMD EPYC 9755).", "r²SCAN+rVV10 single points in our DFT code, with a search for lower electronic states (132 atoms): 1,565 s on 16 vCPUs (AMD EPYC 9755).", "LDA relaxation of the unit cell in our DFT code, with starts or steps proposed by the learned potential PET-MAD, and its Berry phases, 2 runs (12 atoms): 55 to 111 s each on 8 vCPUs (AMD EPYC).", "LDA single points in our DFT code, with a search for lower electronic states (132 atoms): 457 s on 16 vCPUs (AMD EPYC 9755).", "HSE06 relaxation of the unit cell in our DFT code, with starts or steps proposed by the learned potential PET-MAD, 2 runs (12 atoms): 60 to 75 s each on 8 vCPUs (AMD EPYC).", "HSE06 single points in our DFT code, with a search for lower electronic states (132 atoms): 146 s on one H100.", "r²SCAN single points in our DFT code, with a search for lower electronic states (132 atoms): 1,594 s on 16 vCPUs (AMD EPYC 9755).", "PBEsol relaxation of the unit cell in our DFT code, with starts or steps proposed by the learned potential PET-MAD, and its Berry phases, 2 runs (12 atoms): 62 to 100 s each on 8 vCPUs (AMD EPYC).", "PBEsol relaxations and elastic bands of a clean wall in our DFT code, with starts or steps proposed by the learned potential PET-MAD and a rough term for long-range fields (132 atoms): 10,651 s on 16 vCPUs (AMD EPYC).", "PBEsol relaxation of a clean wall in our DFT code, with starts or steps proposed by the learned potential PET-MAD, 2 runs (132 atoms): 251 to 354 s each on 16 vCPUs (AMD EPYC, Intel Xeon).", "PBEsol elastic band of a clean wall in our DFT code, with starts or steps proposed by the learned potential PET-MAD and a rough term for long-range fields (132 atoms): 6,557 s on 16 vCPUs (AMD EPYC 9755).", "PBEsol single points in our DFT code, with a search for lower electronic states (132 atoms): 348 s on 16 vCPUs (AMD EPYC 9755)."]}